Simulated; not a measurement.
{"formula": "La4SnSi3", "space_group": "Cm", "property": "plasma frequency and Fermi velocity", "method": {"name": "r²SCAN", "program": "The DFT code and BoltzTraP2 26.3.1", "known_error": "In our tests on 28 metals, its plasma frequencies missed the measured ones by 13% in the median and were mostly too high, most of all in the magnets Fe and FeSn, at 1.7 and 2.6 times the measured."}, "notes": ["Those differ slightly, which adds to the error of any difference between the runs, and can by itself fail a check.", "BoltzTraP2 interpolated the bands from 348 irreducible k-points. The sums over the Fermi surface are at 300 K, without spin–orbit coupling. The plasma frequency is Drude's, unscreened. All electrons are taken to have one mean free path λ, which isn't calculated. Correlations that make electrons heavier are left out.", "These are the figures of the magnetic order that is given, and can change much with that order."], "structure": {"cell": {"a": 13.804, "b": 4.67, "c": 6.811, "beta": 90.59}, "sites": [["La", "2a", 0, 0, 0], ["La", "2a", 0.1006, 0, 0.5064], ["La", "2a", 0.2676, 0, -0.0014], ["La", "2a", 0.8189, 0, 0.5264], ["Sn", "2a", 0.4484, 0, 0.3161], ["Si", "2a", 0.4553, 0, 0.7134], ["Si", "2a", 0.6361, 0, 0.8225], ["Si", "2a", 0.6461, 0, 0.1888]], "relaxed_in": "r²SCAN", "starting_structure": "a calculated one from the Open Quantum Materials Database"}, "values": {"plasma_frequency_eV": 2.13, "rms_fermi_velocity_1e5_m_per_s": 2.81, "resistivity_times_mean_free_path_1e-16_ohm_m2": 32.5, "lowest_plasma_frequency_eV": 2.0, "highest_plasma_frequency_eV": 2.31, "resistivity_times_mean_free_path_along_best_axis_1e-16_ohm_m2": 28.6, "resistivity_times_mean_free_path_along_worst_axis_1e-16_ohm_m2": 36.3}, "ground_state": {"method": "r²SCAN", "program": "dft", "energy_above_hull_meV_per_atom": 29, "magnetic_order": "antiferromagnetic"}, "notes_on_the_results": {"notes": ["The plasma frequency is 2.31 eV at 2° from [101], 2.06 along b and 2.00 at 27° from c, with a root mean square of 2.13. On their own k-mesh, these sums have 0.60 states per eV and atom at the Fermi level.", "The resistivity times λ is 28.6 × 10⁻¹⁶ Ω m² at 3° from [101], 33.6 along b and 36.3 at 29° from c, with a harmonic mean of 32.5.", "The remaining notes are on the crystal's structure and ground state.", "Each spin is spread over several atoms or lies between them. The spin density's absolute value adds up to 0.94 μB per formula unit, and the moments within atomic spheres, without their signs, to 0.30. The state that counts as parallel spins has a net moment of 0.69 μB per formula unit. DFT often gives a metal weak moments that the real one lacks, so this one's may not be real.", "Another opposed order of its spins, which wasn't relaxed, may lie as low, and would have somewhat different moments and bands."]}, "run_times": {"this_property": ["r²SCAN single point with band energies (16 atoms, 216 k-points, bands at 50 k-points, spin-polarised): 32 min on 4 vCPUs (Intel Xeon).", "BoltzTraP2, band interpolation and Boltzmann transport, 3 runs (16 atoms, 16 bands): from 4 s (148 irreducible k-points) to 6 s (348 irreducible k-points) on 4 vCPUs (AMD EPYC), summing to 15 s.", "r²SCAN single point with band energies, 4 runs (16 atoms, 216 k-points, spin-polarised): from 4.0 min (bands at 320 k-points) to 8.2 min (bands at 348 k-points) on 16 vCPUs (Intel Xeon), summing to 23 min.", "Together these used 8.3 vCPU-hours."]}}